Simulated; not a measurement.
{"step": "Cu(hfac)(vtms)* + H* → Cu(vtms)* + Hhfac*", "abbreviations": {"vtms": "vinyltrimethylsilane, SiC5H12", "Hhfac": "hexafluoroacetylacetone (enol), C5H2O2F6", "hfac": "hexafluoroacetylacetonate, C5HO2F6"}, "face": "Cu(111)", "about": "Part of a network of reactions for the thermal atomic layer deposition of Cu on itself. The slab was cut from the crystal at rev-vdW-DF2's lattice (a = 3.608 Å), and is 6.2 Å thick, with its lowest 50% of atoms held. In rev-vdW-DF2's tests of this slab with Cl, CO and an adatom, a finer k-mesh than the energies' moved an energy of adsorption by up to 0.02 eV (1.4%), a wider cell (where the site was the same) by 0.03 eV (2.2%), and more held layers by 0.04 eV (3.0%), where the percentages are of those energies' mean size.", "method": "Plane-wave PAW DFT in our DFT code. rev-vdW-DF2 made the structures and vibrations, from starts that learned potentials proposed, and r²SCAN+rVV10, optB88-vdW and RPBE are single points on those structures. optB88-vdW is close kin to rev-vdW-DF2, so their agreement shows little, and RPBE has no dispersion, so it binds large fragments too weakly. A star marks what is adsorbed. Each fragment is alone in its cell on a clean face, where a film that grows is crowded and rough. Energies are electronic, with no zero-point energy unless they say so. The slab is Cu100, with its lowest 50 atoms held, in a cell of 1.41 nm² by 25 Å, with a dipole correction. Its k-mesh is 2×2 shifted for structures and 3×3 shifted for energies, which are extrapolated from a Gaussian smearing of 0.2 eV. Each energy had a search for lower electronic states. rev-vdW-DF2's also tested for a magnet, and the other methods have spin only where it found one. Wavenumbers are with the slab held still, so by the reduced mass the stretch of a bond to one of its atoms is too low, by up to about half where that atom is much the lighter. Reactants and products are each at their lowest found, and apart, from runs that aren't among those timed here. For a metal complex that any cycle doses, a whole silane, H2, O2, O3 and N2O, that is only among the forms in which it lands from the gas. Atoms count as bonded within 1.22 times the sum of their covalent radii plus 0.1 Å, and hollows of different stacking aren't told apart.", "search": "The learned potential PET-MAD began 32 scans, and refined the lowest. Another learned potential climbed from 32 copies of the lowest tops. DFT tried 2 of the lowest paths, and a lower one may exist. Moves between sites and conformers are taken to be faster than the step. One calculator jumped between all these structures, which is the likely cause of any warning on its trajectory's energy.", "known_errors": ["Against 15 barriers of small molecules on Ru, Rh, Ir and NiAl, derived from measurements (three are those of functionals that match molecular beams, one of them RPBE), the mean absolute error was 0.41 eV (46% of the mean size) in rev-vdW-DF2, 0.50 (55%) in r²SCAN+rVV10, 0.35 (39%) in optB88-vdW and 0.16 (18%) in RPBE. On average rev-vdW-DF2 put the 7 from the gas 0.56 eV (77%) too low, the 5 splittings on the surface 0.29 eV (31%) too low and the 3 recombinations 0.28 eV (22%) too high. In rev-vdW-DF2, 29 differences between them of over 0.2 eV (0.87 on average) were 58% off, and 86% had the right sign. So rev-vdW-DF2 missed our pass mark (0.2 eV and 25%, with differences under 50% off and 85% right in sign). RPBE met it. Trends between faces are barely tested. No measured case had a halogen, a precursor or a large ligand, or was on Mo or a silicide.", "In all 26 whole reactions that were checked against tabulated enthalpies (of metal halides, carbonyls and RuO₄), all four methods put the way from the gaseous precursor to the film too far uphill, by a mean 1.6 to 1.9 eV a molecule (47% to 57% of the mean size). Their spread doesn't show this error, and how it's shared among the steps is unknown.", "A random 162 steps were searched again on PET-MAD alone, about three times as hard and from another seed. In rev-vdW-DF2 its top was over 0.1 eV lower (about 14% of a typical barrier) in 24, and that much higher in 11. Only 10 of the lower ones were converged saddles that lead to the products, and those were at most 0.5 eV lower.", "As a test of the program alone, VASP made r²SCAN+rVV10 single points on the same structures for 1099 steps of smaller fragments without spin. Its barriers differed from our DFT code's by a mean 0.004 eV (0.6% of their mean size), and by at most 0.03."], "outcome": "The top is a saddle that was converged on DFT's forces, with a negative curvature along its mode. DFT relaxations from its two sides gave the structures before and after it. Those could stop at 0.05 eV/Å, so either may be a shelf and no true minimum. It's the highest point of a path of several stages, not all of which DFT followed.", "top_above_the_reactants_eV": {"rev-vdW-DF2": 0.88, "r²SCAN+rVV10": 1.07, "optB88-vdW": 0.93, "RPBE": 0.8, "range": "0.27 eV, 29% of their mean size (0.19 eV without RPBE)"}, "reaction_energy_eV": {"rev-vdW-DF2": 0.4, "r²SCAN+rVV10": 0.72, "optB88-vdW": 0.51, "RPBE": -0.31, "range": "1.03 eV, 212% of their mean size (0.32 eV without RPBE)", "signs": "differ, but only by RPBE's"}, "rates": {"about": "By transition-state theory, at kT/h over the highest in free energy of the top and the two sides, with no tunnelling, diffusion or count of equivalent paths. Where two fragments meet, a constant is per site, and is to be multiplied by both coverages. The adsorbate's atoms vibrate harmonically on a rigid slab, with imaginary modes and those under 50 cm⁻¹ raised to that, which understates the entropy of what is loosely bound.", "°C": [200, 300, 400], "forward": {"rev-vdW-DF2_zero_point_change_to_the_top_eV": -0.09, "rev-vdW-DF2_prefactor_over_the_top_at_300_°C_per_s": "1.3e+13", "log10_rate_constant_per_s": {"rev-vdW-DF2": [4.7, 6.2, 7.3], "r²SCAN+rVV10": [2.7, 4.6, 5.9], "optB88-vdW": [4.1, 5.7, 6.9], "RPBE": [5.5, 6.9, 7.9], "range": [2.8, 2.3, 2.0], "range_without_RPBE": [2.0, 1.6, 1.4]}}, "backward": {"rev-vdW-DF2_zero_point_change_to_the_top_eV": -0.23, "rev-vdW-DF2_prefactor_over_the_top_at_300_°C_per_s": "1.2e+12", "log10_rate_constant_per_s": {"rev-vdW-DF2": [9.3, 9.9, 10.3], "r²SCAN+rVV10": [10.7, 11.0, 11.3], "optB88-vdW": [9.9, 10.3, 10.7], "RPBE": [2.6, 4.3, 5.5], "range": [8.1, 6.7, 5.8], "range_without_RPBE": [1.4, 1.1, 1.0]}}}, "in_rev-vdW-DF2": {"apart": {"Cu(hfac)(vtms)*": "Cu to 3 Cu", "H*": "H to 3 Cu", "Cu(vtms)*": "Cu to 3 Cu", "Hhfac*": "no bond to the slab"}, "along_the_path": {"before": {"eV_against_the_top_on_the_structures_mesh": -0.84, "parting_Cu1–O25_Å": 2.05, "forming_O20–H34_Å": 3.06, "bonded": "Cu to 3 Cu; H to 3 Cu"}, "top": {"eV_against_the_top_on_the_structures_mesh": 0.0, "parting_Cu1–O25_Å": 2.01, "forming_O20–H34_Å": 1.31, "bonded": "Cu to 3 Cu"}, "after": {"eV_against_the_top_on_the_structures_mesh": -0.37, "parting_Cu1–O25_Å": 2.02, "forming_O20–H34_Å": 0.98, "bonded": "Cu to 3 Cu"}}, "at_the_top": {"bonds_to_the_slab_Å": {"Cu1–Cu(s)": [2.53, 2.54, 2.54]}, "own_bonds_Å": {"Cu1–C2": 2.13, "Cu1–C5": 2.12, "C2–C5": 1.38, "C5–Si7": 1.9, "Si7–C8": 1.88, "Si7–C12": 1.88, "Si7–C16": 1.88, "O20–C21": 1.3, "C21–C22": 1.39, "C22–C24": 1.42, "Cu1–O25": 2.01, "C24–O25": 1.26, "C24–C26": 1.55, "C26–F27": 1.36, "C26–F28": 1.35, "C26–F29": 1.34, "C21–C30": 1.54, "C30–F31": 1.35, "C30–F32": 1.35, "C30–F33": 1.36}, "bader_charge_e": -0.15, "bader_charges_e": {"Cu1": 0.49, "C2": -0.12, "C5": -0.72, "Si7": 2.79, "C8": -0.72, "C12": -0.72, "C16": -0.7, "O20": -1.08, "C21": 0.74, "C22": -0.03, "C24": 0.86, "O25": -1.11, "C26": 1.74, "F27": -0.62, "F28": -0.63, "F29": -0.64, "C30": 1.73, "F31": -0.63, "F32": -0.64, "F33": -0.62}, "work_function_eV": {"clean": 5.04, "with_it": 4.72}, "d_band_centre_of_the_bonded_atoms_when_clean_eV": -2.45, "largest_move_of_a_slab_atom_Å": 0.06, "wavenumbers_cm-1": "1270i 10i 18 22 26 26 29 38 42 46 50 67 82 87 99 103 112 136 143 149 159 162 170 171 174 198 206 223 231 237 251 291 298 313 346 350 394 416 451 479 495 502 547 559 563 627 632 645 645 661 677 681 704 708 744 754 780 816 829 832 837 847 901 939 951 1012 1048 1058 1064 1112 1128 1135 1202 1230 1231 1234 1243 1245 1343 1387 1391 1393 1402 1411 1415 1434 1488 1501 1559 2897 2916 2941 2975 2982 2986 3000 3008 3014 3016 3019 3081 3117", "structure_Å": "Cu1 0.00 0.00 2.09; C2 -1.50 -1.08 3.14; H3 -2.47 -0.95 2.64; H4 -1.10 -2.10 3.12; C5 -0.99 -0.10 3.96; H6 -0.12 -0.38 4.57; Si7 -1.89 1.51 4.40; C8 -0.97 3.03 3.80; H9 -1.53 3.94 4.07; H10 0.03 3.11 4.25; H11 -0.85 3.03 2.71; C12 -3.61 1.44 3.65; H13 -4.20 0.60 4.04; H14 -4.17 2.37 3.87; H15 -3.57 1.35 2.55; C16 -1.98 1.53 6.28; H17 -2.52 2.43 6.63; H18 -2.51 0.65 6.67; H19 -0.98 1.54 6.72; O20 1.60 -1.88 2.69; C21 2.74 -1.61 3.25; C22 3.27 -0.36 3.49; H23 4.26 -0.32 3.96; C24 2.64 0.89 3.27; O25 1.50 1.14 2.78; C26 3.40 2.13 3.79; F27 3.17 2.27 5.13; F28 4.74 2.02 3.63; F29 2.99 3.26 3.19; C30 3.55 -2.83 3.74; F31 4.88 -2.63 3.67; F32 3.25 -3.94 3.03; F33 3.25 -3.09 5.04; H34 1.62 -2.32 1.46; Cu(s) -0.01 -1.50 0.03; Cu(s) -1.29 0.71 0.03; Cu(s) 1.26 0.71 0.00"}}, "notes": ["Whatever has over nine atoms other than H is in a wider cell than the rest. Each energy is taken against its own cell's clean slab."], "run_times": ["a search for a fragment's poses with the learned potential PET-MAD (133 atoms): 3,437 s on 16 vCPUs (AMD EPYC).", "a search for a step's saddles with the learned potential PET-MAD (134 atoms): 2,941 s on 16 vCPUs (AMD EPYC).", "rev-vdW-DF2 search for a saddle and its ends in our DFT code, with the learned potential PET-MAD choosing the steps, 2 runs (134 atoms): 2,777 to 18,603 s each on 16 vCPUs (Intel Xeon).", "rev-vdW-DF2 relaxation of a slab in our DFT code (100 atoms): 52 s on 16 vCPUs (AMD EPYC).", "rev-vdW-DF2 single point on a slab in our DFT code, with a search for lower electronic states, 3 runs (100 to 134 atoms): 39 to 892 s each on 16 vCPUs (AMD EPYC, Intel Xeon).", "r²SCAN+rVV10 single point on a slab in our DFT code, with a search for lower electronic states, 2 runs (100 to 134 atoms): 264 to 399 s each on 16 vCPUs (AMD EPYC).", "optB88-vdW single point on a slab in our DFT code, with a search for lower electronic states, 2 runs (100 to 134 atoms): 107 to 194 s each on 16 vCPUs (AMD EPYC, Intel Xeon).", "RPBE single point on a slab in our DFT code, with a search for lower electronic states, 2 runs (100 to 134 atoms): 118 to 120 s each on 16 vCPUs (Intel Xeon).", "searches for saddles and their ends with a learned potential, and not DFT (134 atoms): 26 s on one shared H100.", "rev-vdW-DF2 force constants of an adsorbate by finite differences in our DFT code, 6 runs (134 atoms): 1,017 to 1,814 s each on 16 vCPUs (AMD EPYC, Intel Xeon)."]}